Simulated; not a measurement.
{"material": "amorphous Sc₁O₁.₀₉N₀.₂₇ on SiGe", "family": "amorphous insulators on silicon, germanium and other cubic channels", "design": {"channel": "SiGe", "host": "Sc", "guest": null, "share": 0.3, "nitrogen": 0.2}, "what": "one periodic stack of amorphous Sc₁O₁.₀₉N₀.₂₇ and SiGe(001), with two interfaces", "formula": "Sc54Ge44N18O70Si44", "method": "A stack is periodic, with two abrupt interfaces on SiGe(001), and has no native oxide, interlayer, hydrogen or fixed charge. The insulator has just enough extra anions to take the electrons of the faces' cut bonds. The channel is an unstrained, ordered cell of eight atoms, and not a random alloy. The insulator was melted and quenched between the faces by the learned potential PET-MAD, with every mass set to 25 u, under restraints that keep the channel whole, its back bonds free of anions, the anions apart and the film unpolarised. Then r²SCAN relaxed it for up to about eight steps at one k-point, with the channel's inner planes held, and lined up the two sides by the potentials at their atoms. The insulator's edges are medians over 6 cells of the glass alone, which PET-MAD quenched and r²SCAN relaxed. They are from PBE0 with 1/ε∞ of exact exchange, in one snapshot of PET-MAD's zero-point and 300 K vibrations. The channel's edges are HSE06's at r²SCAN's lattice, with the valence edge raised as spin–orbit coupling raises r²SCAN's. The code is our DFT code, but for the channel's lattice and spin–orbit shift and the glass's ε∞, which are VASP's.", "check_against_measurements": {"summary": "This method failed its check, against internal photoemission from one group on 12 channels and photoemission from seven groups on silicon. Between channels, a change in the insulator's conduction edge over the channel's valence edge was 0.68 eV off (root mean square), where 0.5 was allowed and predicting no change gives 0.70. A change of insulator was 0.69 eV off for electrons, against 0.64, and 0.87 for holes, against 0.92. Without silica, both were about twice as far off as predicting no change. Against internal photoemission, the conduction edges of insulators other than silica lay 0.5 eV too low on silicon, on average, and 0.5 eV too high on germanium. Barriers for holes were 0.7 eV too high on average, and Al₂O₃'s and HfO₂'s on silicon 0.9 to 2.3 eV too high. Nine of the alloy channels weren't compared, SiGe among them. The channel's gap, which the barrier for electrons subtracts, is unchecked, as are the density, the permittivity and the bonds.", "properties": {}}, "caveats": ["The potential feels no long-range field, and it sets where the ions near the interface end up, and so the interface's dipole. Melting eight pairs again in r²SCAN moved their mean barriers by up to 0.7 eV, and the standard errors leave that out.", "A stack has a gap if r²SCAN gives it over 0.3 eV at its one k-point. The others are averaged in, and the mean is unsound if they are the majority.", "By our own rule, a cell is partly crystallised if its cations' strongest Bragg peak is over half a perfect crystal's. Glassy ones have 0.15 to 0.4 of it, and some lie between.", "The hybrid's gaps of these glasses can miss those of real films by about 2 eV either way. Silica's is 9.9 eV against a measured 8.9 (Afanas'ev and Stesmans, 2000)."], "this_stack": {"electron_barrier_ev": 2.104, "hole_barrier_ev": 1.275, "r2scan_gap_at_one_k_point_ev": 0.352}, "mean_of_all_stacks": {"electron_barrier_ev": 1.619, "hole_barrier_ev": 1.759, "percent_with_a_gap": 70.0}, "partly_crystallised": false, "strongest_bragg_peak_of_the_cations": 0.319, "mean_atom_of_the_channel_faces": {"bonds_to_insulator_anions": 1.938, "bonds_to_insulator_cations": 0.062, "bonds_along_the_face": 0.0, "share_with_under_four_bonds": 0.062}, "largest_force_left_ev_angstrom": 0.138, "quench_ps": 14.1, "structure_from_learned_potential": {"lattice_angstrom": [[11.106, 0.0, 0.0], [0.0, 11.106, 0.0], [0.0, 0.0, 30.837]], "sites_fractional": [["Si", 0.9919, 0.9721, 0.4513], ["Ge", 0.2454, 0.2494, 0.4531], ["Si", 0.9757, 0.4636, 0.4523], ["Ge", 0.2628, 0.7691, 0.4521], ["Si", 0.4905, 0.966, 0.4677], ["Ge", 0.7542, 0.2746, 0.4486], ["Si", 0.4732, 0.4568, 0.4559], ["Ge", 0.7822, 0.764, 0.4441], ["Si", 0.1161, 0.3654, 0.4053], ["Ge", 0.3867, 0.1158, 0.4133], ["Si", 0.1262, 0.8763, 0.4035], ["Ge", 0.3815, 0.6164, 0.4113], ["Si", 0.6121, 0.3754, 0.4025], ["Ge", 0.8792, 0.1228, 0.41], ["Si", 0.6185, 0.8778, 0.4104], ["Ge", 0.8922, 0.6136, 0.4031], ["Si", 0.9992, 0.2433, 0.3605], ["Ge", 0.2546, 0.0051, 0.362], ["Si", 0.006, 0.7493, 0.3595], ["Ge", 0.244, 0.5008, 0.3631], ["Si", 0.4983, 0.2416, 0.3612], ["Ge", 0.7441, 0.002, 0.3632], ["Si", 0.503, 0.7467, 0.3637], ["Ge", 0.7448, 0.5013, 0.3603], ["Si", 0.1223, 0.125, 0.3151], ["Ge", 0.3778, 0.375, 0.3151], ["Si", 0.1223, 0.625, 0.3151], ["Ge", 0.3778, 0.875, 0.3151], ["Si", 0.6223, 0.125, 0.3151], ["Ge", 0.8778, 0.375, 0.3151], ["Si", 0.6223, 0.625, 0.3151], ["Ge", 0.8778, 0.875, 0.3151], ["Si", 0.0027, 0.0, 0.2701], ["Ge", 0.2472, 0.25, 0.2701], ["Si", 0.0027, 0.5, 0.2701], ["Ge", 0.2472, 0.75, 0.2701], ["Si", 0.5027, 0.0, 0.2701], ["Ge", 0.7472, 0.25, 0.2701], ["Si", 0.5027, 0.5, 0.2701], ["Ge", 0.7472, 0.75, 0.2701], ["Si", 0.1223, 0.375, 0.2251], ["Ge", 0.3778, 0.125, 0.2251], ["Si", 0.1223, 0.875, 0.2251], ["Ge", 0.3778, 0.625, 0.2251], ["Si", 0.6223, 0.375, 0.2251], ["Ge", 0.8778, 0.125, 0.2251], ["Si", 0.6223, 0.875, 0.2251], ["Ge", 0.8778, 0.625, 0.2251], ["Si", 0.0027, 0.25, 0.1801], ["Ge", 0.2472, 0.0, 0.1801], ["Si", 0.0027, 0.75, 0.1801], ["Ge", 0.2472, 0.5, 0.1801], ["Si", 0.5027, 0.25, 0.1801], ["Ge", 0.7472, 0.0, 0.1801], ["Si", 0.5027, 0.75, 0.1801], ["Ge", 0.7472, 0.5, 0.1801], ["Si", 0.1223, 0.125, 0.1351], ["Ge", 0.3778, 0.375, 0.1351], ["Si", 0.1223, 0.625, 0.1351], ["Ge", 0.3778, 0.875, 0.1351], ["Si", 0.6223, 0.125, 0.1351], ["Ge", 0.8778, 0.375, 0.1351], ["Si", 0.6223, 0.625, 0.1351], ["Ge", 0.8778, 0.875, 0.1351], ["Si", 0.0036, 0.0061, 0.0868], ["Ge", 0.2506, 0.2425, 0.0904], ["Si", 0.0019, 0.5045, 0.0904], ["Ge", 0.2427, 0.7531, 0.0861], ["Si", 0.5034, 0.0038, 0.0913], ["Ge", 0.7425, 0.2523, 0.087], ["Si", 0.5016, 0.5056, 0.0895], ["Ge", 0.7485, 0.7487, 0.0899], ["Si", 0.1232, 0.372, 0.0495], ["Ge", 0.3849, 0.1231, 0.044], ["Si", 0.1268, 0.8907, 0.038], ["Ge", 0.3841, 0.6314, 0.0419], ["Si", 0.6175, 0.3869, 0.042], ["Ge", 0.8783, 0.1326, 0.04], ["Si", 0.6247, 0.8818, 0.048], ["Ge", 0.8864, 0.6367, 0.0437], ["Si", 0.9848, 0.284, 0.9997], ["Ge", 0.2833, 0.9923, 0.9894], ["Si", 0.9858, 0.7871, 0.9943], ["Ge", 0.259, 0.481, 0.0029], ["Si", 0.4769, 0.276, 0.0004], ["Ge", 0.761, 0.9813, 0.9977], ["Si", 0.496, 0.7795, 0.0012], ["Ge", 0.761, 0.5062, 0.9962], ["Sc", 0.6856, 0.3835, 0.7333], ["N", 0.3808, 0.4292, 0.836], ["O", 0.9862, 0.4768, 0.8968], ["O", 0.7675, 0.5034, 0.5675], ["Sc", 0.726, 0.5145, 0.5071], ["Sc", 0.3368, 0.7848, 0.5555], ["N", 0.5998, 0.7266, 0.8733], ["O", 0.7554, 0.9213, 0.8607], ["Sc", 0.8464, 0.7878, 0.8212], ["N", 0.7682, 0.5661, 0.9414], ["Sc", 0.4831, 0.4988, 0.6867], ["O", 0.798, 0.6133, 0.8115], ["Sc", 0.7433, 0.806, 0.9131], ["O", 0.4038, 0.5983, 0.9173], ["O", 0.3595, 0.1447, 0.5306], ["O", 0.4413, 0.6801, 0.6814], ["O", 0.4943, 0.9515, 0.8905], ["O", 0.8837, 0.7167, 0.8826], ["O", 0.4622, 0.8697, 0.6137], ["O", 0.7331, 0.7004, 0.4953], ["Sc", 0.2145, 0.0557, 0.6349], ["Sc", 0.2713, 0.4953, 0.8881], ["Sc", 0.5291, 0.1335, 0.7689], ["Sc", 0.2831, 0.2685, 0.8276], ["Sc", 0.9816, 0.1137, 0.7277], ["O", 0.0369, 0.521, 0.5966], ["O", 0.0415, 0.2424, 0.9536], ["N", 0.5545, 0.9787, 0.5181], ["O", 0.0583, 0.2138, 0.7771], ["O", 0.6725, 0.2202, 0.4953], ["O", 0.3558, 0.3516, 0.9812], ["O", 0.6736, 0.1985, 0.8721], ["O", 0.8987, 0.3721, 0.8319], ["N", 0.1632, 0.6512, 0.6652], ["O", 0.3954, 0.3696, 0.5732], ["Sc", 0.6847, 0.1016, 0.5435], ["O", 0.3883, 0.8596, 0.977], ["O", 0.1167, 0.9854, 0.7508], ["Sc", 0.4481, 0.5392, 0.5641], ["N", 0.372, 0.3477, 0.4668], ["Sc", 0.9657, 0.1263, 0.6273], ["N", 0.6015, 0.3322, 0.6739], ["O", 0.8116, 0.5171, 0.6546], ["N", 0.8499, 0.0348, 0.6865], ["O", 0.6618, 0.0287, 0.6243], ["O", 0.9621, 0.9474, 0.6066], ["Sc", 0.2223, 0.2482, 0.9405], ["O", 0.5753, 0.7362, 0.9598], ["N", 0.2781, 0.6186, 0.5768], ["Sc", 0.5648, 0.7255, 0.6299], ["O", 0.5976, 0.2984, 0.7825], ["Sc", 0.0577, 0.8214, 0.7623], ["O", 0.787, 0.9539, 0.542], ["O", 0.0494, 0.7242, 0.9524], ["N", 0.5453, 0.4755, 0.5045], ["O", 0.3743, 0.875, 0.4746], ["O", 0.5635, 0.2032, 0.5761], ["Sc", 0.0029, 0.2965, 0.8817], ["O", 0.9544, 0.1278, 0.8638], ["O", 0.5058, 0.7151, 0.5519], ["Sc", 0.0478, 0.0466, 0.8168], ["N", 0.6595, 0.8207, 0.6857], ["Sc", 0.8735, 0.6182, 0.6019], ["O", 0.3409, 0.3915, 0.66], ["N", 0.39, 0.1059, 0.6384], ["O", 0.223, 0.0793, 0.8258], ["Sc", 0.5463, 0.3292, 0.8447], ["O", 0.6423, 0.48, 0.8616], ["Sc", 0.6133, 0.6207, 0.8137], ["Sc", 0.7516, 0.9517, 0.7408], ["Sc", 0.1978, 0.5068, 0.6285], ["O", 0.5498, 0.5375, 0.6204], ["O", 0.1847, 0.8934, 0.6603], ["Sc", 0.2942, 0.018, 0.7643], ["O", 0.3636, 0.4765, 0.7362], ["O", 0.8652, 0.8613, 0.977], ["O", 0.2677, 0.8454, 0.8861], ["Sc", 0.112, 0.5627, 0.7209], ["Sc", 0.9511, 0.9001, 0.544], ["N", 0.8445, 0.4009, 0.47], ["Sc", 0.3119, 0.5606, 0.7935], ["Sc", 0.3289, 0.0202, 0.8738], ["N", 0.276, 0.074, 0.9395], ["O", 0.5469, 0.2229, 0.9596], ["O", 0.6619, 0.8032, 0.783], ["O", 0.0495, 0.5283, 0.4902], ["Sc", 0.4503, 0.2772, 0.6281], ["O", 0.4287, 0.1891, 0.862], ["O", 0.9002, 0.4018, 0.988], ["Sc", 0.4241, 0.7813, 0.9097], ["Sc", 0.7178, 0.1596, 0.6671], ["Sc", 0.5868, 0.5799, 0.9143], ["O", 0.997, 0.7366, 0.5666], ["O", 0.9383, 0.5289, 0.7295], ["Sc", 0.5431, 0.7419, 0.7336], ["Sc", 0.5074, 0.9745, 0.6694], ["Sc", 0.192, 0.0928, 0.5335], ["O", 0.1135, 0.145, 0.5866], ["O", 0.1141, 0.4072, 0.6829], ["Sc", 0.1149, 0.6094, 0.5418], ["N", 0.0318, 0.8497, 0.8255], ["O", 0.4322, 0.9851, 0.8033], ["Sc", 0.2829, 0.7693, 0.6933], ["Sc", 0.8307, 0.5267, 0.866], ["O", 0.6943, 0.992, 0.9459], ["O", 0.207, 0.743, 0.5052], ["O", 0.725, 0.7577, 0.5958], ["Sc", 0.9336, 0.3871, 0.6726], ["O", 0.2647, 0.9558, 0.5704], ["Sc", 0.6539, 0.8167, 0.539], ["N", 0.1863, 0.3114, 0.8815], ["O", 0.861, 0.2986, 0.7262], ["Sc", 0.5767, 0.1063, 0.913], ["O", 0.198, 0.7074, 0.751], ["O", 0.1962, 0.6164, 0.8502], ["O", 0.1742, 0.4914, 0.9543], ["O", 0.0497, 0.0082, 0.4989], ["N", 0.8417, 0.2676, 0.6302], ["O", 0.3963, 0.9071, 0.7182], ["Sc", 0.4719, 0.2866, 0.5238], ["Sc", 0.7893, 0.0938, 0.8386], ["O", 0.0884, 0.1468, 0.6741], ["Sc", 0.7051, 0.4067, 0.6206], ["O", 0.606, 0.0753, 0.7142], ["Sc", 0.9839, 0.55, 0.9506], ["Sc", 0.9793, 0.3728, 0.7756], ["O", 0.4527, 0.6768, 0.7887], ["Sc", 0.0671, 0.7829, 0.6322], ["O", 0.3438, 0.193, 0.7553], ["Sc", 0.4407, 0.0373, 0.5771], ["Sc", 0.5776, 0.8988, 0.8305], ["Sc", 0.262, 0.3387, 0.7198], ["Sc", 0.7912, 0.8955, 0.6422], ["O", 0.8843, 0.0354, 0.7807], ["O", 0.9056, 0.7386, 0.6558], ["O", 0.1577, 0.4395, 0.77], ["N", 0.639, 0.5651, 0.7308], ["O", 0.8829, 0.7916, 0.7494], ["O", 0.8991, 0.8639, 0.4678], ["Sc", 0.1077, 0.7575, 0.8747], ["O", 0.6588, 0.0399, 0.7962], ["Sc", 0.8075, 0.6549, 0.7108]]}, "structure_after_r2scan": {"lattice_angstrom": [[11.106, 0.0, 0.0], [0.0, 11.106, 0.0], [0.0, 0.0, 30.837]], "sites_fractional": [["Si", 0.9925, 0.9703, 0.4508], ["Ge", 0.2433, 0.2508, 0.4533], ["Si", 0.9745, 0.4634, 0.4514], ["Ge", 0.2621, 0.7703, 0.4525], ["Si", 0.4918, 0.9647, 0.4692], ["Ge", 0.7556, 0.2701, 0.4511], ["Si", 0.4747, 0.4529, 0.4539], ["Ge", 0.7816, 0.7637, 0.444], ["Si", 0.1179, 0.3643, 0.4044], ["Ge", 0.3944, 0.1116, 0.4136], ["Si", 0.1274, 0.8749, 0.4033], ["Ge", 0.379, 0.6165, 0.4116], ["Si", 0.6168, 0.3693, 0.4025], ["Ge", 0.8795, 0.1219, 0.4104], ["Si", 0.6189, 0.8769, 0.4101], ["Ge", 0.8915, 0.6151, 0.4029], ["Si", 0.9984, 0.2434, 0.3604], ["Ge", 0.2539, 0.0059, 0.3621], ["Si", 0.0056, 0.7496, 0.359], ["Ge", 0.2433, 0.5006, 0.3627], ["Si", 0.4984, 0.2415, 0.361], ["Ge", 0.7449, 0.0017, 0.363], ["Si", 0.5016, 0.7463, 0.3636], ["Ge", 0.745, 0.5005, 0.3603], ["Si", 0.1223, 0.125, 0.3151], ["Ge", 0.3778, 0.375, 0.3151], ["Si", 0.1223, 0.625, 0.3151], ["Ge", 0.3778, 0.875, 0.3151], ["Si", 0.6223, 0.125, 0.3151], ["Ge", 0.8778, 0.375, 0.3151], ["Si", 0.6223, 0.625, 0.3151], ["Ge", 0.8778, 0.875, 0.3151], ["Si", 0.0027, 0.0, 0.2701], ["Ge", 0.2472, 0.25, 0.2701], ["Si", 0.0027, 0.5, 0.2701], ["Ge", 0.2472, 0.75, 0.2701], ["Si", 0.5027, 0.0, 0.2701], ["Ge", 0.7472, 0.25, 0.2701], ["Si", 0.5027, 0.5, 0.2701], ["Ge", 0.7472, 0.75, 0.2701], ["Si", 0.1223, 0.375, 0.2251], ["Ge", 0.3778, 0.125, 0.2251], ["Si", 0.1223, 0.875, 0.2251], ["Ge", 0.3778, 0.625, 0.2251], ["Si", 0.6223, 0.375, 0.2251], ["Ge", 0.8778, 0.125, 0.2251], ["Si", 0.6223, 0.875, 0.2251], ["Ge", 0.8778, 0.625, 0.2251], ["Si", 0.0027, 0.25, 0.1801], ["Ge", 0.2472, 0.0, 0.1801], ["Si", 0.0027, 0.75, 0.1801], ["Ge", 0.2472, 0.5, 0.1801], ["Si", 0.5027, 0.25, 0.1801], ["Ge", 0.7472, 0.0, 0.1801], ["Si", 0.5027, 0.75, 0.1801], ["Ge", 0.7472, 0.5, 0.1801], ["Si", 0.1223, 0.125, 0.1351], ["Ge", 0.3778, 0.375, 0.1351], ["Si", 0.1223, 0.625, 0.1351], ["Ge", 0.3778, 0.875, 0.1351], ["Si", 0.6223, 0.125, 0.1351], ["Ge", 0.8778, 0.375, 0.1351], ["Si", 0.6223, 0.625, 0.1351], ["Ge", 0.8778, 0.875, 0.1351], ["Si", 0.0024, 0.0056, 0.0867], ["Ge", 0.2506, 0.2423, 0.0906], ["Si", 0.0014, 0.5032, 0.0903], ["Ge", 0.2421, 0.7529, 0.0863], ["Si", 0.503, 0.0035, 0.0913], ["Ge", 0.7427, 0.2514, 0.0871], ["Si", 0.5008, 0.5052, 0.0893], ["Ge", 0.7481, 0.7488, 0.09], ["Si", 0.1211, 0.3686, 0.0492], ["Ge", 0.3838, 0.1219, 0.0438], ["Si", 0.1245, 0.8883, 0.038], ["Ge", 0.3804, 0.6289, 0.0414], ["Si", 0.6161, 0.3841, 0.0422], ["Ge", 0.8747, 0.1295, 0.0391], ["Si", 0.6216, 0.8788, 0.0478], ["Ge", 0.8837, 0.6337, 0.0434], ["Si", 0.9824, 0.2812, 0.9994], ["Ge", 0.2801, 0.9913, 0.9895], ["Si", 0.9817, 0.7836, 0.9949], ["Ge", 0.2565, 0.4766, 0.0027], ["Si", 0.4757, 0.274, 0.0], ["Ge", 0.7564, 0.9771, 0.9972], ["Si", 0.4916, 0.7777, 0.0008], ["Ge", 0.7584, 0.5021, 0.9963], ["Sc", 0.6827, 0.3798, 0.7314], ["N", 0.3757, 0.4258, 0.835], ["O", 0.9816, 0.4745, 0.8967], ["O", 0.7615, 0.4999, 0.5653], ["Sc", 0.7226, 0.5127, 0.5055], ["Sc", 0.3334, 0.7794, 0.5558], ["N", 0.5936, 0.7238, 0.8728], ["O", 0.7485, 0.9196, 0.8588], ["Sc", 0.8404, 0.7857, 0.8193], ["N", 0.7632, 0.5587, 0.9413], ["Sc", 0.4783, 0.4942, 0.6858], ["O", 0.7929, 0.6113, 0.8108], ["Sc", 0.7378, 0.8066, 0.9111], ["O", 0.3995, 0.595, 0.917], ["O", 0.3648, 0.1435, 0.5336], ["O", 0.4355, 0.6753, 0.6806], ["O", 0.4885, 0.9482, 0.8892], ["O", 0.878, 0.7166, 0.8815], ["O", 0.4523, 0.8605, 0.6135], ["O", 0.7311, 0.6984, 0.4945], ["Sc", 0.2091, 0.0519, 0.6342], ["Sc", 0.2674, 0.4931, 0.8866], ["Sc", 0.5232, 0.1314, 0.766], ["Sc", 0.2809, 0.2629, 0.8275], ["Sc", 0.9723, 0.114, 0.726], ["O", 0.0314, 0.517, 0.5949], ["O", 0.0372, 0.2395, 0.953], ["N", 0.5537, 0.9804, 0.5193], ["O", 0.0523, 0.2114, 0.7758], ["O", 0.6772, 0.218, 0.4987], ["O", 0.354, 0.3494, 0.9814], ["O", 0.6672, 0.194, 0.8705], ["O", 0.8946, 0.3717, 0.831], ["N", 0.1569, 0.6468, 0.6634], ["O", 0.3896, 0.3664, 0.5708], ["Sc", 0.687, 0.0991, 0.5498], ["O", 0.3843, 0.8588, 0.9771], ["O", 0.1096, 0.985, 0.7494], ["Sc", 0.4444, 0.5353, 0.5628], ["N", 0.383, 0.3323, 0.4618], ["Sc", 0.9596, 0.1197, 0.6261], ["N", 0.5957, 0.3282, 0.6734], ["O", 0.8034, 0.5086, 0.6521], ["N", 0.8402, 0.0315, 0.6833], ["O", 0.6526, 0.0241, 0.6166], ["O", 0.9585, 0.9409, 0.6058], ["Sc", 0.2186, 0.2485, 0.9401], ["O", 0.5693, 0.7332, 0.9594], ["N", 0.2736, 0.6136, 0.5757], ["Sc", 0.5587, 0.7191, 0.6293], ["O", 0.5945, 0.2941, 0.7811], ["Sc", 0.0499, 0.8209, 0.7597], ["O", 0.7872, 0.9513, 0.5413], ["O", 0.044, 0.7202, 0.9531], ["N", 0.5409, 0.4728, 0.5031], ["O", 0.3736, 0.8763, 0.4747], ["O", 0.5829, 0.2341, 0.5798], ["Sc", 0.9976, 0.2937, 0.8808], ["O", 0.9466, 0.1268, 0.8615], ["O", 0.5016, 0.7122, 0.55], ["Sc", 0.0412, 0.0449, 0.8148], ["N", 0.6512, 0.819, 0.684], ["Sc", 0.8669, 0.6111, 0.6009], ["O", 0.3335, 0.388, 0.6592], ["N", 0.3881, 0.102, 0.6369], ["O", 0.2168, 0.0756, 0.8253], ["Sc", 0.5434, 0.3261, 0.8432], ["O", 0.6376, 0.4775, 0.8607], ["Sc", 0.6075, 0.6176, 0.8128], ["Sc", 0.7438, 0.9475, 0.7381], ["Sc", 0.1923, 0.5011, 0.6275], ["O", 0.5429, 0.5326, 0.619], ["O", 0.178, 0.8886, 0.6586], ["Sc", 0.287, 0.0167, 0.7637], ["O", 0.3611, 0.4712, 0.7359], ["O", 0.8616, 0.8582, 0.9776], ["O", 0.2621, 0.8421, 0.8858], ["Sc", 0.1007, 0.5606, 0.7191], ["Sc", 0.9518, 0.898, 0.5432], ["N", 0.8445, 0.4001, 0.4693], ["Sc", 0.3045, 0.5587, 0.7917], ["Sc", 0.3217, 0.0164, 0.8738], ["N", 0.2746, 0.0736, 0.9397], ["O", 0.5445, 0.2227, 0.9587], ["O", 0.6554, 0.7982, 0.7821], ["O", 0.0548, 0.5222, 0.4886], ["Sc", 0.4445, 0.2769, 0.6269], ["O", 0.4234, 0.1864, 0.863], ["O", 0.899, 0.3996, 0.9885], ["Sc", 0.4198, 0.7782, 0.9089], ["Sc", 0.7057, 0.1534, 0.6624], ["Sc", 0.5817, 0.5765, 0.9136], ["O", 0.9916, 0.733, 0.5653], ["O", 0.9279, 0.5243, 0.7279], ["Sc", 0.5374, 0.7345, 0.7329], ["Sc", 0.4969, 0.966, 0.6699], ["Sc", 0.1955, 0.0898, 0.5331], ["O", 0.1097, 0.1369, 0.5851], ["O", 0.1059, 0.4048, 0.6813], ["Sc", 0.1102, 0.6066, 0.5413], ["N", 0.0265, 0.8471, 0.8232], ["O", 0.4271, 0.9855, 0.8021], ["Sc", 0.2761, 0.7643, 0.692], ["Sc", 0.8265, 0.5234, 0.8647], ["O", 0.6897, 0.9885, 0.9455], ["O", 0.2024, 0.7437, 0.5047], ["O", 0.7192, 0.7526, 0.5949], ["Sc", 0.9261, 0.382, 0.6701], ["O", 0.2625, 0.9518, 0.5691], ["Sc", 0.6513, 0.8144, 0.5386], ["N", 0.1814, 0.308, 0.8808], ["O", 0.8581, 0.2935, 0.7244], ["Sc", 0.5685, 0.1044, 0.9116], ["O", 0.1889, 0.7042, 0.7488], ["O", 0.1913, 0.6132, 0.8488], ["O", 0.1721, 0.4852, 0.9538], ["O", 0.0509, 0.0074, 0.4979], ["N", 0.8346, 0.26, 0.6275], ["O", 0.3857, 0.905, 0.7174], ["Sc", 0.4805, 0.2827, 0.5248], ["Sc", 0.7818, 0.0911, 0.8359], ["O", 0.0812, 0.1429, 0.6728], ["Sc", 0.6962, 0.3935, 0.616], ["O", 0.5979, 0.0703, 0.7111], ["Sc", 0.9805, 0.546, 0.9504], ["Sc", 0.9738, 0.3702, 0.7741], ["O", 0.4466, 0.6735, 0.7878], ["Sc", 0.0597, 0.7781, 0.6309], ["O", 0.3368, 0.1915, 0.7549], ["Sc", 0.4365, 0.0245, 0.5781], ["Sc", 0.5705, 0.8973, 0.8286], ["Sc", 0.2547, 0.338, 0.7194], ["Sc", 0.7854, 0.8885, 0.6396], ["O", 0.8777, 0.0316, 0.7785], ["O", 0.8975, 0.7332, 0.6547], ["O", 0.1506, 0.4393, 0.7676], ["N", 0.6332, 0.5615, 0.7297], ["O", 0.8752, 0.7891, 0.7472], ["O", 0.8994, 0.8622, 0.4668], ["Sc", 0.1021, 0.7549, 0.8727], ["O", 0.6521, 0.0362, 0.7933], ["Sc", 0.8011, 0.6503, 0.7087]]}, "definitions": "The barrier for holes is the channel's valence edge less the insulator's, and that for electrons is the insulator's conduction edge less the channel's. By our own rule, the glass's valence edge passes over one filled level for every 20 anions, which in oxides usually puts it 0.2 to 0.7 eV under the highest, and with nitrogen can put it further. Its conduction edge passes over up to as many empty levels that are spread over fewer than ten atoms.", "run_times": ["r²SCAN and HSE06 on the channel's crystal in our DFT code (8 atoms): 40 s on 16 vCPUs (AMD EPYC).", "melt, quench and vibrations of the glass with PET-MAD, 6 runs (111 atoms): 2,150 to 3,052 s each on 4 vCPUs (AMD EPYC).", "r²SCAN relaxation of the glass in our DFT code, 6 runs (111 atoms): 110 to 564 s each on 16 vCPUs (AMD EPYC).", "levels of the glass in our DFT code, once with HSE06 and twice with dielectric-dependent PBE0, 6 runs (111 atoms): 247 to 531 s each on 16 vCPUs (AMD EPYC).", "melt and quench of the insulator on the channel with PET-MAD, 10 runs (230 atoms): 503 to 1,784 s each on 16 vCPUs (AMD EPYC, Intel Xeon).", "r²SCAN relaxation of the stack in our DFT code, 10 runs (230 atoms): 162 to 500 s each on 16 vCPUs (AMD EPYC, Intel Xeon)."]}